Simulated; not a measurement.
{"formula": "Ti6Fe5Rh", "space_group": "Cmmm", "property": "magnetic ordering temperature, exchange couplings and magnons", "method": {"name": "r²SCAN linear response, with a classical Monte Carlo", "program": "The DFT code and UppASD 6.0.2"}, "notes": ["The spins are turned slightly, with all the electrons free to relax, and the energy is mapped on E = −Σ J e·e over pairs of unit vectors, so a positive J favours parallel spins.", "The Curie–Weiss temperature is much rougher than an ordering temperature, and can have the wrong sign where couplings compete.", "A coupling's neighbours are the number of such pairs that an atom of its first site has, on average.", "An element's sites are numbered as they come in the structure.", "The remaining notes are on the crystal's structure and ground state.", "r²SCAN puts the magnetic metals Cr, Fe and Co too low in energy beside many of their compounds, so one that has been made can seem unstable, most of all where that element is among its competing phases.", "r²SCAN can give a metal moments that are too large, or that the real one lacks, and can choose the wrong order."], "caution": "Some of these results are doubtful; see the notes after them.", "values": {"curie_temperature_K": 566, "mean_field_temperature_K": 700, "curie_weiss_temperature_K": 680, "model_keeps_the_order": true, "magnon_bandwidth_meV": 483, "mean_spins_by_hirshfeld_partitioning_μB": {"Fe1": 1.19, "Fe2": 1.16, "Fe3": 1.14}, "chief_couplings": [{"pair": "Fe1–Fe2", "distance_Å": 2.99, "neighbours": 4, "J_meV": 23.2}, {"pair": "Fe1–Fe2", "distance_Å": 5.99, "neighbours": 4, "J_meV": 7.9}, {"pair": "Fe2–Fe3", "distance_Å": 2.99, "neighbours": 2, "J_meV": 21.9}, {"pair": "Fe2–Fe3", "distance_Å": 4.23, "neighbours": 4, "J_meV": 2.2}, {"pair": "Fe3–Fe3", "distance_Å": 2.99, "neighbours": 2, "J_meV": 21.4}, {"pair": "Fe3–Fe3", "distance_Å": 5.98, "neighbours": 2, "J_meV": 7.5}, {"pair": "Fe3–Fe3", "distance_Å": 5.98, "neighbours": 2, "J_meV": 4.2}, {"pair": "Fe2–Fe2", "distance_Å": 3.0, "neighbours": 2, "J_meV": 24.1}]}, "structure": {"cell": {"a": 4.232, "b": 12.685, "c": 5.982}, "sites": [["Ti", "4k", 0, 0, 0.2417], ["Ti", "8n", 0, 0.3298, 0.2471], ["Fe", "2b", 0.5, 0, 0], ["Fe", "4i", 0, 0.1662, 0], ["Fe", "4j", 0, 0.1665, 0.5], ["Rh", "2c", 0.5, 0, 0.5]], "relaxed_in": "r²SCAN", "starting_structure": "a calculated one from the Alexandria database"}, "ground_state": {"method": "r²SCAN", "program": "dft", "energy_above_hull_meV_per_atom": 10, "magnetic_order": "ferrimagnetic"}, "notes_on_the_results": {"notes": ["In this calculation it is a metal. The moments on Ti1 (0.72 μB) and Ti2 (0.76 μB) count as induced, and not as spins. Induced moments are by Hirshfeld's partitioning. The spins of Fe1, Fe2 and Fe3 are given the atoms' own moments, by Hirshfeld's partitioning, since the DFT code's figure for the moment that turns with each is much smaller, or of the other sign. The magnons depend on that choice, and are rough.", "All of one atom's couplings add up to: Fe1 +164, Fe2 +211, Fe3 +145 meV. The model fades them out between 12 and 24 Å, and each sum is of the faded ones, though the chief couplings are given whole.", "In the model this order is stable against every small turn, so no spiral, canting or other order lies lower.", "Moments this small change their size as they turn, which the model leaves out, so the temperatures may be wrong by a factor of two or more.", "The magnons are from linear spin-wave theory without anisotropy, and the stiffness D of ħω = Dq² is 3850 meV Å². That is an exchange stiffness A of 12 pJ/m. The stiffness is for the crystal's own net moment, which is 0.22 times the sum of the model's spins. With the two so far apart, neither stiffness is given as a value. The higher magnons would be broadened by the electrons' spin flips. The model holds these small moments at a fixed size, so its magnons may be far off.", "The response is on a k-mesh of 576 points, with a smearing of 0.1 eV.", "A metal's distant couplings converge slowly. In our test on 142 metals of up to 16 atoms, by the force theorem, a k-mesh 1.5 times as fine, with the couplings faded out by 36 Å, changed the mean-field temperature by a median 1%. It changed those stiffnesses and magnon speeds that we would give as values by a median 3%, and one in ten by over 14%, and it reversed the order's stability against small turns in 9 of the metals."]}, "run_times": {"this_property": ["r²SCAN single point (12 atoms, 120 k-points, spin-polarised, light settings): 17 s on 4 vCPUs (AMD EPYC).", "r²SCAN single point with exchange couplings (12 atoms, 576 k-points, spin-polarised): 10 min on 8 vCPUs (Intel Xeon).", "UppASD, classical Heisenberg Monte Carlo temperature scan with the model's ground state and spin waves (5 spins and 4,388 couplings per cell, supercells of some thousands of spins): 9.7 min on 4 vCPUs (AMD EPYC).", "Together these used 2.0 vCPU-hours."]}}